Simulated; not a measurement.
{"formula": "Ba3Al(BO3)3", "space_group": "R-3", "property": "band gap under pressure", "method": {"name": "r²SCAN, from cells of slightly less and more volume with the shape and atoms relaxed, at 0 K", "program": "dft", "known_error": "In our tests of r²SCAN on nine mostly stiff crystals without moments, the gap's dE/d ln V was on average 1.0 eV from the measured one and its dE/dP 7 meV per GPa, though a soft crystal's error per GPa can be many times that."}, "notes": ["The remaining notes are on the crystal's structure and ground state.", "The gap in r²SCAN is typically 20 to 30% too narrow, by our tests."], "values": {"gap_slope_with_pressure_meV_per_GPa": 76.2, "gap_slope_with_log_volume_eV": -7.3, "least_direct_gap_slope_with_log_volume_eV": -7.29, "hydrostatic_bulk_modulus_GPa": 95.8}, "structure": {"cell": {"a": 12.593, "c": 9.005}, "sites": [["Ba", "18f", 0.0377, 0.4717, 0.3012], ["Al", "3a", 0, 0, 0], ["Al", "3b", 0, 0, 0.5], ["B", "18f", 0.051, 0.173, 0.2333], ["O", "18f", 0.0153, 0.2562, 0.1935], ["O", "18f", 0.0268, 0.8914, 0.1315], ["O", "18f", 0.044, 0.1422, 0.3821]], "relaxed_in": "r²SCAN", "starting_structure": "a guess, made by putting other elements into another crystal's structure, and relaxing or resizing it with learned potentials"}, "ground_state": {"method": "r²SCAN", "program": "dft", "energy_above_hull_meV_per_atom": 2, "band_gap_eV": 5.27, "magnetic_order": "none"}, "notes_on_the_results": {"notes": ["With 2% less and more volume (steps of 0.02 in ln V), and the shape and atoms relaxed, the pressure changes by +2.01 and −1.82 GPa, which is a bulk modulus of 95.8 GPa. Each 1% of volume changes a by 0.40% and c by 0.21%.", "The r²SCAN gap changes by +145 meV when squeezed and by −147 meV when stretched, so dE/d ln V is −7.30 eV and dE/dP is 76.2 meV per GPa.", "The least direct gap changes by +145 meV when squeezed and by −147 meV when stretched, so its dE/d ln V is −7.29 eV and its dE/dP is 76.0 meV per GPa."]}, "run_times": {"this_property": ["r²SCAN relaxation in a fixed cell, 5 runs (32 atoms, 100 k-points): from 14 s (3 steps) to 32 s (6 steps) on 16 vCPUs (AMD EPYC), summing to 2.0 min.", "r²SCAN single point with band energies, 3 runs (32 atoms, 3×3×3 k-mesh, bands at 28 k-points): 10 to 12 s each on 16 vCPUs (AMD EPYC), summing to 32 s.", "Together these used 41 vCPU-minutes."]}}